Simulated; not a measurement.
{"formula": "LaCuOSe", "space_group": "P4/nmm", "property": "relaxed structure and ground state", "method": {"name": "AM05", "program": "VASP 6.6.1", "in_general": "The crystal is relaxed with density functional theory in VASP, a plane-wave PAW code, using AM05, a GGA functional, with spin. DFT starts from a learned potential's guess (PET-MAD or PET-OMat) where that lies near the starting structure, and from the starting structure too where the guess goes far. A few collinear magnetic orders are tried wherever a moment survives, and the relaxation keeps the starting symmetry unless such an order lowers it. All this is at 0 K, for perfectly ordered crystals, without zero-point energy, spin–orbit coupling, a Hubbard U or long-range dispersion forces. VASP gives the energies, forces and stresses, and our own optimiser moves the atoms and the cell, with the stress corrected for the finite cutoff."}, "structure": {"origin_choice": 2, "cell": {"a": 4.018, "c": 8.661}, "sites": [["La", "2c", 0.25, 0.25, 0.3578], ["Cu", "2a", 0.75, 0.25, 0], ["O", "2b", 0.75, 0.25, 0.5], ["Se", "2c", 0.25, 0.25, 0.8319]], "relaxed_in": "AM05", "starting_structure": "a measured one from the Crystallography Open Database", "before_relaxation": {"space_group": "P4/nmm", "origin_choice": 2, "cell": {"a": 4.067, "c": 8.798}, "sites": [["La", "2c", 0.25, 0.25, 0.3602], ["Cu", "2a", 0.75, 0.25, 0], ["O", "2b", 0.75, 0.25, 0.5], ["Se", "2c", 0.25, 0.25, 0.8302]]}}, "values": {"volume_Å3_per_atom": 17.48, "density_g_per_cm3": 7.06, "band_gap_eV": 1.44, "least_direct_gap_eV": 1.44, "magnetic_order": "none"}, "measured": ["Measured at an unlisted temperature: a = 4.067 Å and c = 8.798 Å (Ueda and Hosono, Thin Solid Films 411, 115, 2002; COD 1532344). The relaxed volume is 3.9% smaller. In the measured cell, the relaxed fractional coordinates put every atom within 0.03 Å of its measured place."], "notes_on_the_results": {"notes": ["Relaxed LaCuOSe: space group P4/nmm, 8 atoms in the primitive cell, 17.48 Å³ per atom, 7.06 g/cm³", "Neighbours: La has 4 O at 2.36 Å and 4 Se at 3.28 Å [1 more Se at 4.11 Å]. Cu has 4 Se at 2.48 Å and 4 Cu at 2.84 Å [CuSe₄ tetrahedron]. O has 4 La at 2.36 Å. Se has 4 Cu at 2.48 Å and 4 La at 3.28 Å. The shortest La–Cu distance is 3.69 Å and La–La 3.76 Å.", "Elemental O couldn't be calculated in AM05, so there is no formation energy.", "Magnetism: no moments survive from a start with parallel spins.", "Band gap (AM05): 1.44 eV, direct, at Γ."]}, "run_times": {"this_calculation": ["VASP, AM05 single point, 2 runs (8 atoms): 31 s (32 k-points, spin-polarised, light settings) and 60 s (144 k-points) on 16 vCPUs (AMD EPYC).", "The learned potential PET-OMat, finite-difference Hessian to precondition DFT's relaxation (8 atoms): 22 s on 4 vCPUs (AMD EPYC).", "VASP, AM05 relaxation (8 atoms, 32 k-points, 3 steps): 68 s on 16 vCPUs (AMD EPYC).", "VASP, AM05 single point with band energies (8 atoms, 64 k-points, bands at 66 k-points): 65 s on 16 vCPUs (AMD EPYC).", "Together these used 61 vCPU-minutes."]}}